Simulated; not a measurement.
{"formula": "Ba4In2O7", "space_group": "Cmcm", "property": "orbital make-up of the electronic states", "method": {"name": "r²SCAN+rVV10, with Löwdin's projections of the states", "program": "our DFT code", "known_error": "In our tests on 61 crystals, our DFT code and VASP agreed within 0.05 eV on a centre and 1 point on a share nine times in ten, but another choice of orbitals often changes a share by 10 to 60% of itself, and typically moves a centre by 0.1 eV, or by 0.3 for an early metal's d and 0.7 for a metal's p."}, "notes": ["Our DFT code projects the states on free atoms' orbitals, made orthogonal by Löwdin's method, and our own script averages over energy, so counts and shares are approximate.", "A shell's centre is the mean energy of the middle 80% of its filled states, over all its element's atoms, and its marks are the means around their 10% and 90% points. Its count includes its share of the bonds, so a formally empty shell has one too.", "What a shell has below the lowest energy that is counted, as in the 2s bands of N, O and F, is left out, so its count can be short.", "Energies are from the valence-band top, and states are counted down to −12 eV, or −17 for Ba 5p and In 5s. A shell may have gaps between its marks, so its centre is a mean and needn't be a level. Weight in a distant band can pull a mark far out, and the centre too.", "The shares of the highest filled and the lowest empty state are means over any states that are degenerate with them. Those within 0.3 eV can differ, since a flatter band nearby can outweigh that state.", "The empty d shell of Ba is projected on for the shares, and not for the counts.", "The d shell of Ba is wide enough to take in part of the neighbours' states, so its weight in the filled states can be too high.", "These states are calculated without spin–orbit coupling, which would split Ba 5p and In 5p.", "The remaining notes are on the crystal's structure and ground state.", "The gap of an oxide of Zn, Cd, In or tetravalent Sn in r²SCAN+rVV10 is often half the real one."], "caution": "Some of these results are doubtful; see the notes after them.", "structure": {"cell": {"a": 5.9, "b": 27.827, "c": 5.913}, "sites": [["Ba", "4c", 0, 0.0483, 0.25], ["Ba", "4c", 0, 0.1857, 0.25], ["Ba", "4c", 0, 0.3135, 0.25], ["Ba", "4c", 0, 0.4473, 0.25], ["In", "4c", 0, 0.611, 0.25], ["In", "4c", 0, 0.8754, 0.25], ["O", "4c", 0, 0.5369, 0.25], ["O", "4c", 0, 0.7941, 0.25], ["O", "4c", 0, 0.9545, 0.25], ["O", "16h", 0.2429, 0.3714, 0.5068]], "relaxed_in": "r²SCAN+rVV10", "starting_structure": "a calculated one from the Alexandria database"}, "values": {"filled_shells": {"Ba 5p": {"electrons_per_atom": 5.9, "centre_eV": -11.35, "lower_mark_eV": -12.1, "upper_mark_eV": -10.7}, "In 5s": {"electrons_per_atom": 0.6, "centre_eV": -5.17, "lower_mark_eV": -8.5, "upper_mark_eV": -2.9}, "In 5p": {"electrons_per_atom": 0.8, "centre_eV": -3.05, "lower_mark_eV": -6.8, "upper_mark_eV": -1.4}, "O 2p": {"electrons_per_atom": 5.2, "centre_eV": -1.61, "lower_mark_eV": -3.8, "upper_mark_eV": -0.4}}, "shares_within_0.3_eV_of_the_valence_band_top_percent": {"O 2p": 90, "Ba 5d": 5, "In 5p": 1, "the rest": 5}, "shares_within_0.3_eV_of_the_conduction_band_bottom_percent": {"Ba 5d": 17, "O 2p": 13, "In 5s": 10, "In 5p": 3, "the rest": 57}, "shares_of_the_highest_filled_state_percent": {"O 2p": 93, "Ba 5d": 2, "In 5p": 1, "the rest": 4}, "shares_of_the_lowest_empty_state_percent": {"Ba 5d": 13, "In 5s": 10, "O 2p": 9, "In 5p": 2, "the rest": 66}}, "ground_state": {"method": "r²SCAN+rVV10", "program": "our DFT code", "energy_above_hull_meV_per_atom": 89, "magnetic_order": "none"}, "notes_on_the_results": {"notes": ["The highest energy at which Ba 5p holds most of the states is −10.82 eV, and the next band begins 4.40 eV above that.", "The rest of the states lies in shells that aren't named, such as most elements' outer s, or in no orbital, as between the atoms. At the conduction-band bottom it is so large that the named shells are a poor description. Most metals' empty p shells aren't projected on, so their neighbours' counts and shares take in part of that weight.", "The remaining notes are on the crystal's structure and ground state.", "Learned potentials relaxed some other structures of this formula and put them higher, and DFT didn't calculate them, so one may still be lower."]}, "run_times": {"this_property": ["Our DFT code, r²SCAN+rVV10 single point with density of states, 2 runs (26 atoms, 5×5×5 k-mesh, 10×10×10 k-mesh for the density of states): 1.9 to 2.1 min each on 16 vCPUs.", "Of these, the runs added for the analysis of the shells (methods run: r²SCAN+rVV10) used 30 vCPU-minutes.", "Of these, the runs added for the analysis of the band edges (methods run: r²SCAN+rVV10) used 34 vCPU-minutes.", "A calculation may also rest on runs that weren't added for it."]}}